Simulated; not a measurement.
{"film": "amorphous Ga–Zn oxide (Ga:Zn = 1:5)", "defect": "an added H₂ molecule", "series": "H₂ molecules in amorphous Ga–Zn oxide (Ga:Zn = 1:5), from site to site", "method": "Plane-wave PAW DFT in our DFT code, at the one k-point (¼, ¼, ¼) and at the film's own fixed lattice. r²SCAN found the structures, with the middle of a smooth cutoff at 330 eV in the searches and then at 540 eV. HSE06, DD-PBE0 and HISS are single points at those structures, at 510 eV. DD-PBE0 has 1/ε∞ = 0.288 of exact exchange, by the film's calculated ε∞, and HISS is a double range-separated hybrid. An even number of electrons was relaxed without spin, and then tested for a lower magnetic state in r²SCAN, but in the hybrids only at saddles with a narrow gap. \"HSE06, relaxed\" is no single point, but has each structure converged again in HSE06. At each charge DFT relaxed starting structures about the site, and for a full shell that stayed there a learned potential proposed more. The lowest form at the site was taken, which needn't be the lowest in the cell. Where hops were searched, it then settled, step by step, into any lower minimum that it reaches with its electrons kept, either over less than 0.2 eV or, if that minimum is no hop away, by a way no higher than its lowest hop. Values are for the settled form unless they say otherwise. Only intact H₂ was searched, and a split pair may lie lower. Its turning is treated as a harmonic vibration, which is crude in a wide void. A formation energy has the Fermi level at the conduction edge, counts O from ½O₂ and H from ½H₂ at rest, and has Kumagai and Oba's correction for a charge's images. A level (q/q′) is the Fermi level at which those charges tie. Levels are counted from the same method's conduction edge in the perfect cell, with its atoms at rest, so a negative one is in the gap and a positive one in the band. That edge is at Γ, from a 2×2×2 mesh. Electrons that spread over more than a quarter of the atoms are the band's, and give no value. Atoms' shares and charges, lengths and harmonic wavenumbers are r²SCAN's. A free energy adds the ideal gas and three modes for each atom that comes or goes, and no other change in the film's vibrations or edges. To see whether the glass itself had relaxed, each full shell's form was undone, with any missing O put back in the best of up to 25 holes. A form one hop away wasn't, and may include such a gain. It's the end of one of the lowest few hops, and others may end lower. In, Ga and Zn count as bonded to O within 2.65, 2.35 and 2.5 Å, and to H within 2.45, 2.2 and 2.25. A bond to O is broken or made if it passes that by 0.15 Å on both sides. Coordinates are in Å from the O, the vacant site, the H or the middle of two H.", "film's_making": "The film is modelled by 7 cubic, periodic and stoichiometric cells of 150 atoms, with no surface and no hydrogen of their own. A learned potential cooled each from a melt, at 30 K/ps from 1,900 to 700 K, at no pressure. Most compositions were cooled more slowly, but those like this one then tend to crystallise. 1 more of this film's cells was dropped for beginning to crystallise. r²SCAN relaxed the cells to zero pressure, though a cube keeps a shear stress of about 1 GPa, and aged them: it put a vacancy (neutral, and +2) or a proton at each O, or a hydride beside each metal atom, relaxed, undid that and relaxed again, and kept any form that was over 0.04 eV lower with no O–O or metal–metal bond. A wider search can still find lower ones. A sputtered or ALD film isn't made so, and its structure may differ.", "known_errors": "At 34 sites r²SCAN's search was repeated with twice the effort and another seed. Of their 60 forms, 49 kept their energy within 0.05 eV. Seven came out lower, by up to 0.4 eV (about 30% of r²SCAN's gap), and four higher, by up to 0.75. Forms in five compositions were relaxed again in cells eight times as large, in r²SCAN at the lower cutoff and with no new search. Some bare vacancies then gave their electrons to the band, and fell by 0.4 to 1.5 eV (30% of r²SCAN's gap or more), so the small cell can hold forms that a film wouldn't. They were all three neutral ones whose filled level lay within 0.3 eV of the conduction edge, three of 13 from there to 0.7, and seven of nine at +1 within 0.6, but none of 13 deeper forms. With electrons kept at the defect, 39 levels moved by 0.05 eV (root mean square; 4% of that gap), and 81 formation energies by 0.06, but 20 others, in which more than five atoms move over 0.5 Å, by 0.18 (15%). At the same structures, 16 r²SCAN levels differed in VASP by 0.04 eV, and 40 formation energies by 0.07 (root mean squares; 3 and 5% of the gap). From each method's conduction edge, 29 levels lay on average 0.57 eV higher in r²SCAN than in the RPA with G₀W₀'s edge, and 0.40 higher in HSE06 (19 and 14% of G₀W₀'s gap). DD-PBE0's and HISS's differed from the RPA's by 2 and 5% of it (root mean squares), though their gaps are 17% wider.", "lab_check": "We found no measured energy of H₂ in such a film, so that is unchecked. In crystalline ZnO, r²SCAN's harmonic H–H stretch was 1.4% under the one that measured lines imply.", "cell": {"atoms": "Ga12 Zn60 O78", "side_Å": 12.43, "film's_density_g/cm³": 5.27}, "site": "cell 2, site 92, an O that was chosen beside its cell's widest void", "cell's_gap_eV": {"r²SCAN": 1.29, "HSE06": 2.49, "DD-PBE0": 3.56, "HISS": 3.38, "HSE06, relaxed": 2.52}, "charges": [{"charge": "0", "starting_structures": "33, of which 6 went to another place or bonding", "hydrogen_is": "H₂", "hydrogen": [{"nearest_O_Å": 2.445, "other_H_Å": 0.75, "Bader_charge_e": -0.02}, {"nearest_O_Å": 2.433, "other_H_Å": 0.75, "Bader_charge_e": 0.0}], "from_the_chosen_site_Å": 2.71, "film's_change": {"furthest_move": "O by 0.06 Å"}, "atoms_within_3.5_Å_xyz": "H 0.07 -0.35 0.11; H -0.07 0.35 -0.11; Zn -2.46 0.85 -0.80; Zn 1.20 -0.18 2.44; O 1.68 -1.73 1.32; O -1.12 2.13 -1.39; Zn -1.86 -0.70 1.99; O 1.89 -0.62 -2.14; O -1.11 -2.41 1.29; O 1.78 2.26 -0.71; Zn 2.69 -1.35 -0.39; O -2.80 0.67 1.04; Zn 1.77 1.21 -2.26; Zn -1.54 -2.62 -0.69; O -2.65 -1.11 -1.27; Zn 0.35 -1.47 -2.86; O 1.67 1.71 2.27; Ga 0.22 3.22 -0.78; O -0.01 -2.98 -1.64; O -0.51 -0.31 3.37; Zn 2.91 1.70 0.74", "H's_wavenumbers_cm⁻¹": [4263, 451, 426, 398, 367, 234], "formation_energy_eV": {"r²SCAN": 0.03, "HSE06": 0.15, "DD-PBE0": 0.13, "HISS": 0.09, "HSE06, relaxed": 0.15}, "to_add_for_a_free_energy_eV": {"for its H, against 0.05 bar of H₂": {"100 °C": 0.57, "250 °C": 0.77, "400 °C": 0.97}}}], "note_on_the_runs": "A run of rough relaxations has up to four, with the time of all and the steps of the longest.", "run_times": ["rough r²SCAN relaxations of a search, in our DFT code, 11 runs (150 to 152 atoms): 48 to 1,343 s each on 4 vCPUs (AMD EPYC, Intel Xeon).", "relaxations with a learned potential, and not DFT (152 atoms): 7 s on one shared H100.", "r²SCAN relaxation and single point, in our DFT code, 2 runs (150 to 152 atoms): 112 to 328 s each on 8 vCPUs (AMD EPYC, Intel Xeon).", "single points in HSE06, DD-PBE0, HISS, with the search for lower states, in our DFT code, 2 runs (150 to 152 atoms): 37 to 63 s each on one H100.", "HSE06 relaxation and single point, in our DFT code, 2 runs (150 to 152 atoms): 20 to 25 s each on one H100.", "r²SCAN force constants by finite differences, in our DFT code (152 atoms): 462 s on 8 vCPUs (AMD EPYC).", "the molecule H₂ in each method, in our DFT code (2 atoms): 46 s on one H200.", "single points in r²SCAN, HSE06, DD-PBE0, HISS, with the search for lower states, in our DFT code (150 atoms): 101 s on one H100.", "single points in HSE06, with the search for lower states, in our DFT code (150 atoms): 35 s on one H100."]}